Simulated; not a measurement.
{"step": "HCO* → CO* + H*", "face": "Ru(10-11)", "about": "Part of a network of reactions for the thermal atomic layer deposition of Ru on itself. The slab was cut from the crystal at rev-vdW-DF2's lattice (a = 2.711, c = 4.276 Å), and is 6.5 Å thick, with its lowest 50% of atoms held. In rev-vdW-DF2 its surface energy is 10% above that of the lowest face that was tried, (0001). In rev-vdW-DF2's tests of this slab with Cl, CO and an adatom, a finer k-mesh than the energies' moved an energy of adsorption by up to 0.02 eV (1.0%), a wider cell (where the site was the same) by 0.008 eV (0.4%), and more held layers by 0.09 eV (4.8%), where the percentages are of those energies' mean size.", "method": "Plane-wave PAW DFT in our DFT code. rev-vdW-DF2 made the structures and vibrations, from starts that learned potentials proposed, and r²SCAN+rVV10, optB88-vdW and RPBE are single points on those structures. optB88-vdW is close kin to rev-vdW-DF2, so their agreement shows little, and RPBE has no dispersion, so it binds large fragments too weakly. A star marks what is adsorbed. Each fragment is alone in its cell on a clean face, where a film that grows is crowded and rough. Energies are electronic, with no zero-point energy unless they say so. The slab is Ru56, with its lowest 28 atoms held, in a cell of 0.93 nm² by 22.5 Å, with a dipole correction. Its k-mesh is 2×2 shifted for structures and 3×3 for energies, which are extrapolated from a Gaussian smearing of 0.2 eV. Each energy had a search for lower electronic states. rev-vdW-DF2's also tested for a magnet, and the other methods have spin only where it found one. Wavenumbers are with the slab held still, so by the reduced mass the stretch of a bond to one of its atoms is too low, by up to about half where that atom is much the lighter. Reactants and products are each at their lowest found, and apart, from runs that aren't among those timed here. Atoms count as bonded within 1.22 times the sum of their covalent radii plus 0.1 Å, and hollows of different stacking aren't told apart.", "search": "The learned potential PET-MAD began 18 scans and 40 guesses with the bonds half made, and refined the lowest, which it also tried at 24 other places. Another learned potential climbed from 32 copies of the lowest tops. DFT tried 3 of the lowest paths, and a lower one may exist. Moves between sites and conformers are taken to be faster than the step. One calculator jumped between all these structures, which is the likely cause of any warning on its trajectory's energy.", "known_errors": ["Against 15 barriers of small molecules on Ru, Rh, Ir and NiAl, derived from measurements (three are those of functionals that match molecular beams, one of them RPBE), the mean absolute error was 0.41 eV (46% of the mean size) in rev-vdW-DF2, 0.50 (55%) in r²SCAN+rVV10, 0.35 (39%) in optB88-vdW and 0.16 (18%) in RPBE. On average rev-vdW-DF2 put the 7 from the gas 0.56 eV (77%) too low, the 5 splittings on the surface 0.29 eV (31%) too low and the 3 recombinations 0.28 eV (22%) too high. In rev-vdW-DF2, 29 differences between them of over 0.2 eV (0.87 on average) were 58% off, and 86% had the right sign. So rev-vdW-DF2 missed our pass mark (0.2 eV and 25%, with differences under 50% off and 85% right in sign). RPBE met it. Trends between faces are barely tested. No measured case had a halogen, a precursor or a large ligand, or was on Mo or a silicide.", "A random 162 steps were searched again on PET-MAD alone, about three times as hard and from another seed. In rev-vdW-DF2 its top was over 0.1 eV lower (about 14% of a typical barrier) in 24, and that much higher in 11. Only 10 of the lower ones were converged saddles that lead to the products, and those were at most 0.5 eV lower.", "As a test of the program alone, VASP made r²SCAN+rVV10 single points on the same structures for 1099 steps of smaller fragments without spin. Its barriers differed from our DFT code's by a mean 0.004 eV (0.6% of their mean size), and by at most 0.03."], "outcome": "The top is a saddle that was converged on DFT's forces, with a negative curvature along its mode. DFT relaxations from its two sides gave the structures before and after it. Those could stop at 0.05 eV/Å, so either may be a shelf and no true minimum.", "top_above_the_reactants_eV": {"rev-vdW-DF2": 0.53, "r²SCAN+rVV10": 0.48, "optB88-vdW": 0.59, "RPBE": 0.52, "range": "0.11 eV, 21% of their mean size (0.11 eV without RPBE)"}, "reaction_energy_eV": {"rev-vdW-DF2": -0.67, "r²SCAN+rVV10": -0.71, "optB88-vdW": -0.6, "RPBE": -0.81, "range": "0.21 eV, 30% of their mean size (0.11 eV without RPBE)", "signs": "agree"}, "rates": {"about": "By transition-state theory, at kT/h over the highest in free energy of the top and the two sides, with no tunnelling, diffusion or count of equivalent paths. Where two fragments meet, a constant is per site, and is to be multiplied by both coverages. The adsorbate's atoms vibrate harmonically on a rigid slab, with imaginary modes and those under 50 cm⁻¹ raised to that, which understates the entropy of what is loosely bound.", "°C": [200, 300, 400], "forward": {"rev-vdW-DF2_zero_point_change_to_the_top_eV": -0.14, "rev-vdW-DF2_prefactor_over_the_top_at_300_°C_per_s": "1.7e+13", "log10_rate_constant_per_s": {"rev-vdW-DF2": [9.0, 9.8, 10.4], "r²SCAN+rVV10": [9.5, 10.3, 10.8], "optB88-vdW": [8.3, 9.2, 9.9], "RPBE": [9.1, 9.9, 10.5], "range": [1.2, 1.1, 0.9], "range_without_RPBE": [1.2, 1.1, 0.9]}}, "backward": {"rev-vdW-DF2_zero_point_change_to_the_top_eV": -0.01, "rev-vdW-DF2_prefactor_over_the_top_at_300_°C_per_s": "2.9e+12", "log10_rate_constant_per_s": {"rev-vdW-DF2": [-0.2, 2.1, 3.6], "r²SCAN+rVV10": [-0.1, 2.1, 3.6], "optB88-vdW": [-0.1, 2.1, 3.6], "RPBE": [-1.6, 0.9, 2.6], "range": [1.5, 1.2, 1.0], "range_without_RPBE": [0.1, 0.0, 0.0]}}}, "in_rev-vdW-DF2": {"apart": {"HCO*": "C to 2 Ru; O to 2 Ru", "CO*": "C to 4 Ru", "H*": "H to 3 Ru"}, "along_the_path": {"before": {"eV_against_the_top_on_the_structures_mesh": -0.53, "parting_C1–H2_Å": 1.11, "bonded": "C to 2 Ru; O to 2 Ru"}, "top": {"eV_against_the_top_on_the_structures_mesh": 0.0, "parting_C1–H2_Å": 1.49, "bonded": "C to 4 Ru; H to 1 Ru; O to 2 Ru"}, "after": {"eV_against_the_top_on_the_structures_mesh": -1.13, "parting_C1–H2_Å": 3.39, "bonded": "C to 4 Ru; H to 3 Ru"}}, "at_the_top": {"bonds_to_the_slab_Å": {"C1–Ru(s)": [1.98, 2.05, 2.48, 2.52], "H2–Ru(s)": [1.72], "O3–Ru(s)": [2.23, 2.29]}, "own_bonds_Å": {"C1–O3": 1.29}, "bader_charge_e": -0.73, "bader_charges_e": {"C1": 0.36, "H2": -0.04, "O3": -1.05}, "work_function_eV": {"clean": 5.2, "with_it": 5.24}, "d_band_centre_of_the_bonded_atoms_when_clean_eV": -1.38, "largest_move_of_a_slab_atom_Å": 0.1, "wavenumbers_cm-1": "746i 220 244 280 405 440 667 1250 1685", "structure_Å": "C1 0.00 0.00 1.04; H2 -1.04 -0.80 1.75; O3 0.07 1.16 1.60; Ru(s) 1.29 -0.99 -0.21; Ru(s) 1.28 1.73 -0.26; Ru(s) -1.43 1.77 0.07; Ru(s) -1.37 -1.06 0.08"}}, "run_times": ["a search for a fragment's poses with the learned potential PET-MAD (59 atoms): 141 s on 16 vCPUs (Intel Xeon).", "a search for a step's saddles with the learned potential PET-MAD (59 atoms): 960 s on 16 vCPUs (AMD EPYC).", "rev-vdW-DF2 search for a saddle and its ends in our DFT code, with the learned potential PET-MAD choosing the steps (59 atoms): 558 s on 16 vCPUs (AMD EPYC).", "rev-vdW-DF2 relaxation of a slab in our DFT code (56 atoms): 27 s on 16 vCPUs (AMD EPYC).", "rev-vdW-DF2 single point on a slab in our DFT code, with a search for lower electronic states, 3 runs (56 to 59 atoms): 19 to 218 s each on 16 vCPUs (AMD EPYC).", "r²SCAN+rVV10 single point on a slab in our DFT code, with a search for lower electronic states, 2 runs (56 to 59 atoms): 134 to 142 s each on 16 vCPUs (AMD EPYC).", "optB88-vdW single point on a slab in our DFT code, with a search for lower electronic states, 2 runs (56 to 59 atoms): 45 to 210 s each on 16 vCPUs (AMD EPYC, Intel Xeon).", "RPBE single point on a slab in our DFT code, with a search for lower electronic states, 2 runs (56 to 59 atoms): 65 to 98 s each on 16 vCPUs (Intel Xeon).", "searches for saddles and their ends with a learned potential, and not DFT (59 atoms): 21 s on one shared H100.", "rev-vdW-DF2 force constants of an adsorbate by finite differences in our DFT code (59 atoms): 296 s on 16 vCPUs (Intel Xeon)."]}